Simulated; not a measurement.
{"formula": "SiC", "space_group": "R3m", "property": "infrared spectrum", "method": {"name": "r²SCAN, from the harmonic vibrations at Γ and the Born charges", "program": "our DFT code", "known_error": "In our tests of r²SCAN on 200 measured infrared and Raman lines of 41 crystals, half of the frequencies were within 1.6% and nine in ten within 7%, soft ones worst, but no intensity was compared with a measurement."}, "notes": ["By symmetry, the optical modes are 33A1 + 33E, seen in both Raman and infrared spectra.", "Only a few kinds of bond are examined in naming a mode's motion, so it may also stretch others.", "The lines are at their harmonic, transverse frequencies. Stability away from Γ wasn't calculated. Intensities are areas, averaged over directions and for a mole of the formula as it's written. A relative one has the largest as 100. Brackets give the direction of the field that is absorbed. Only the main shares of the kinetic energy are given.", "The remaining notes are on the crystal's structure and ground state.", "The gap in r²SCAN is typically 20 to 30% too narrow, by our tests."], "caution": "The crystal's structure or ground state is in some doubt; see the notes after the results.", "values": {"infrared_active_lines": 66, "strongest_line_cm-1": 801, "its_intensity_km_per_mol": 1613, "total_intensity_km_per_mol": 2592, "highest_polar_longitudinal_frequency_cm-1": 978, "lines": [{"frequency_cm-1": 56, "symmetry": "E (⊥ c)", "relative_intensity": 0, "raman_active": true, "kinetic_energy": "Si 70%, C 30%"}, {"frequency_cm-1": 56, "symmetry": "E (⊥ c)", "relative_intensity": 0, "raman_active": true, "kinetic_energy": "Si 70%, C 30%"}, {"frequency_cm-1": 104, "symmetry": "A1 (∥ c)", "relative_intensity": 0, "raman_active": true, "kinetic_energy": "Si 70%, C 30%"}, {"frequency_cm-1": 104, "symmetry": "A1 (∥ c)", "relative_intensity": 0, "raman_active": true, "kinetic_energy": "Si 70%, C 30%"}, {"frequency_cm-1": 109, "symmetry": "E (⊥ c)", "relative_intensity": 0, "raman_active": true, "kinetic_energy": "Si 71%, C 29%"}, {"frequency_cm-1": 109, "symmetry": "E (⊥ c)", "relative_intensity": 0, "raman_active": true, "kinetic_energy": "Si 71%, C 29%"}, {"frequency_cm-1": 155, "symmetry": "E (⊥ c)", "relative_intensity": 0, "raman_active": true, "kinetic_energy": "Si 72%, C 28%"}, {"frequency_cm-1": 156, "symmetry": "E (⊥ c)", "relative_intensity": 0, "raman_active": true, "kinetic_energy": "Si 72%, C 28%"}, {"frequency_cm-1": 193, "symmetry": "E (⊥ c)", "relative_intensity": 0, "raman_active": true, "kinetic_energy": "Si 72%, C 28%"}, {"frequency_cm-1": 197, "symmetry": "E (⊥ c)", "relative_intensity": 0, "raman_active": true, "kinetic_energy": "Si 73%, C 27%"}, {"frequency_cm-1": 204, "symmetry": "A1 (∥ c)", "relative_intensity": 0, "raman_active": true, "kinetic_energy": "Si 71%, C 29%"}, {"frequency_cm-1": 205, "symmetry": "A1 (∥ c)", "relative_intensity": 0, "raman_active": true, "kinetic_energy": "Si 71%, C 29%"}, {"frequency_cm-1": 225, "symmetry": "E (⊥ c)", "relative_intensity": 0, "raman_active": true, "kinetic_energy": "Si 73%, C 27%"}, {"frequency_cm-1": 227, "symmetry": "E (⊥ c)", "relative_intensity": 0, "raman_active": true, "kinetic_energy": "Si 73%, C 27%"}, {"frequency_cm-1": 248, "symmetry": "E (⊥ c)", "relative_intensity": 0, "raman_active": true, "kinetic_energy": "Si 74%, C 26%"}, {"frequency_cm-1": 249, "symmetry": "E (⊥ c)", "relative_intensity": 0, "raman_active": true, "kinetic_energy": "Si 74%, C 26%"}, {"frequency_cm-1": 263, "symmetry": "E (⊥ c)", "relative_intensity": 0, "raman_active": true, "kinetic_energy": "Si 74%, C 26%"}, {"frequency_cm-1": 263, "symmetry": "E (⊥ c)", "relative_intensity": 0, "raman_active": true, "kinetic_energy": "Si 74%, C 26%"}, {"frequency_cm-1": 270, "symmetry": "E (⊥ c)", "relative_intensity": 0, "raman_active": true, "kinetic_energy": "Si 75%, C 25%"}, {"frequency_cm-1": 270, "symmetry": "E (⊥ c)", "relative_intensity": 0, "raman_active": true, "kinetic_energy": "Si 75%, C 25%"}, {"frequency_cm-1": 300, "symmetry": "A1 (∥ c)", "relative_intensity": 0, "raman_active": true, "kinetic_energy": "Si 73%, C 27%"}, {"frequency_cm-1": 300, "symmetry": "A1 (∥ c)", "relative_intensity": 0, "raman_active": true, "kinetic_energy": "Si 73%, C 27%"}, {"frequency_cm-1": 386, "symmetry": "A1 (∥ c)", "relative_intensity": 0, "raman_active": true, "kinetic_energy": "Si 75%, C 25%"}, {"frequency_cm-1": 390, "symmetry": "A1 (∥ c)", "relative_intensity": 0, "raman_active": true, "kinetic_energy": "Si 75%, C 25%"}, {"frequency_cm-1": 465, "symmetry": "A1 (∥ c)", "relative_intensity": 0, "raman_active": true, "kinetic_energy": "Si 79%, C 21%"}, {"frequency_cm-1": 467, "symmetry": "A1 (∥ c)", "relative_intensity": 0, "raman_active": true, "kinetic_energy": "Si 79%, C 21%"}, {"frequency_cm-1": 531, "symmetry": "A1 (∥ c)", "relative_intensity": 0, "raman_active": true, "kinetic_energy": "Si 84%, C 16%"}, {"frequency_cm-1": 532, "symmetry": "A1 (∥ c)", "relative_intensity": 0, "raman_active": true, "kinetic_energy": "Si 84%, C 16%"}, {"frequency_cm-1": 581, "symmetry": "A1 (∥ c)", "relative_intensity": 0, "raman_active": true, "kinetic_energy": "Si 92%"}, {"frequency_cm-1": 582, "symmetry": "A1 (∥ c)", "relative_intensity": 0, "raman_active": true, "kinetic_energy": "Si 92%"}, {"frequency_cm-1": 610, "symmetry": "A1 (∥ c)", "relative_intensity": 0, "raman_active": true, "kinetic_energy": "Si 99%"}, {"frequency_cm-1": 611, "symmetry": "A1 (∥ c)", "relative_intensity": 0, "raman_active": true, "kinetic_energy": "Si 99%"}, {"frequency_cm-1": 769, "symmetry": "E (⊥ c)", "relative_intensity": 0, "raman_active": true, "kinetic_energy": "C 75%, Si 25%", "motion": "stretches Si–C"}, {"frequency_cm-1": 770, "symmetry": "E (⊥ c)", "relative_intensity": 0, "raman_active": true, "kinetic_energy": "C 75%, Si 25%", "motion": "stretches Si–C"}, {"frequency_cm-1": 771, "symmetry": "E (⊥ c)", "relative_intensity": 0, "raman_active": true, "kinetic_energy": "C 74%, Si 26%", "motion": "stretches Si–C"}, {"frequency_cm-1": 771, "symmetry": "E (⊥ c)", "relative_intensity": 0, "raman_active": true, "kinetic_energy": "C 74%, Si 26%", "motion": "stretches Si–C"}, {"frequency_cm-1": 774, "symmetry": "E (⊥ c)", "relative_intensity": 0, "raman_active": true, "kinetic_energy": "C 74%, Si 26%", "motion": "stretches Si–C"}, {"frequency_cm-1": 774, "symmetry": "E (⊥ c)", "relative_intensity": 0, "raman_active": true, "kinetic_energy": "C 74%, Si 26%", "motion": "stretches Si–C"}, {"frequency_cm-1": 777, "symmetry": "E (⊥ c)", "relative_intensity": 0, "raman_active": true, "kinetic_energy": "C 73%, Si 27%", "motion": "stretches Si–C"}, {"frequency_cm-1": 778, "symmetry": "E (⊥ c)", "relative_intensity": 0, "raman_active": true, "kinetic_energy": "C 73%, Si 27%", "motion": "stretches Si–C"}, {"frequency_cm-1": 785, "symmetry": "E (⊥ c)", "relative_intensity": 0, "raman_active": true, "kinetic_energy": "C 73%, Si 27%", "motion": "stretches Si–C"}, {"frequency_cm-1": 787, "symmetry": "A1 (∥ c)", "relative_intensity": 56, "raman_active": true, "kinetic_energy": "C 70%, Si 30%", "motion": "stretches Si–C"}, {"frequency_cm-1": 788, "symmetry": "E (⊥ c)", "relative_intensity": 0, "raman_active": true, "kinetic_energy": "C 73%, Si 27%", "motion": "stretches Si–C"}, {"frequency_cm-1": 792, "symmetry": "E (⊥ c)", "relative_intensity": 0, "raman_active": true, "kinetic_energy": "C 72%, Si 28%", "motion": "stretches Si–C"}, {"frequency_cm-1": 792, "symmetry": "E (⊥ c)", "relative_intensity": 0, "raman_active": true, "kinetic_energy": "C 72%, Si 28%", "motion": "stretches Si–C"}, {"frequency_cm-1": 796, "symmetry": "E (⊥ c)", "relative_intensity": 0, "raman_active": true, "kinetic_energy": "C 71%, Si 29%", "motion": "stretches Si–C"}, {"frequency_cm-1": 796, "symmetry": "E (⊥ c)", "relative_intensity": 0, "raman_active": true, "kinetic_energy": "C 71%, Si 29%", "motion": "stretches Si–C"}, {"frequency_cm-1": 799, "symmetry": "E (⊥ c)", "relative_intensity": 0, "raman_active": true, "kinetic_energy": "C 70%, Si 30%", "motion": "stretches Si–C"}, {"frequency_cm-1": 800, "symmetry": "E (⊥ c)", "relative_intensity": 5, "raman_active": true, "kinetic_energy": "C 70%, Si 30%", "motion": "stretches Si–C"}, {"frequency_cm-1": 801, "symmetry": "E (⊥ c)", "relative_intensity": 100, "raman_active": true, "kinetic_energy": "C 70%, Si 30%", "motion": "stretches Si–C"}, {"frequency_cm-1": 847, "symmetry": "A1 (∥ c)", "relative_intensity": 0, "raman_active": true, "kinetic_energy": "C 99%", "motion": "stretches Si–C"}, {"frequency_cm-1": 848, "symmetry": "A1 (∥ c)", "relative_intensity": 0, "raman_active": true, "kinetic_energy": "C 99%", "motion": "stretches Si–C"}, {"frequency_cm-1": 862, "symmetry": "A1 (∥ c)", "relative_intensity": 0, "raman_active": true, "kinetic_energy": "C 92%", "motion": "stretches Si–C"}, {"frequency_cm-1": 862, "symmetry": "A1 (∥ c)", "relative_intensity": 0, "raman_active": true, "kinetic_energy": "C 92%", "motion": "stretches Si–C"}, {"frequency_cm-1": 884, "symmetry": "A1 (∥ c)", "relative_intensity": 0, "raman_active": true, "kinetic_energy": "C 84%, Si 16%", "motion": "stretches Si–C"}, {"frequency_cm-1": 885, "symmetry": "A1 (∥ c)", "relative_intensity": 0, "raman_active": true, "kinetic_energy": "C 84%, Si 16%", "motion": "stretches Si–C"}, {"frequency_cm-1": 907, "symmetry": "A1 (∥ c)", "relative_intensity": 0, "raman_active": true, "kinetic_energy": "C 79%, Si 21%", "motion": "stretches Si–C"}, {"frequency_cm-1": 909, "symmetry": "A1 (∥ c)", "relative_intensity": 0, "raman_active": true, "kinetic_energy": "C 79%, Si 21%", "motion": "stretches Si–C"}, {"frequency_cm-1": 928, "symmetry": "A1 (∥ c)", "relative_intensity": 0, "raman_active": true, "kinetic_energy": "C 75%, Si 25%", "motion": "stretches Si–C"}, {"frequency_cm-1": 933, "symmetry": "A1 (∥ c)", "relative_intensity": 0, "raman_active": true, "kinetic_energy": "C 75%, Si 25%", "motion": "stretches Si–C"}, {"frequency_cm-1": 948, "symmetry": "A1 (∥ c)", "relative_intensity": 0, "raman_active": true, "kinetic_energy": "C 73%, Si 27%", "motion": "stretches Si–C"}, {"frequency_cm-1": 949, "symmetry": "A1 (∥ c)", "relative_intensity": 0, "raman_active": true, "kinetic_energy": "C 73%, Si 27%", "motion": "stretches Si–C"}, {"frequency_cm-1": 961, "symmetry": "A1 (∥ c)", "relative_intensity": 0, "raman_active": true, "kinetic_energy": "C 71%, Si 29%", "motion": "stretches Si–C"}, {"frequency_cm-1": 961, "symmetry": "A1 (∥ c)", "relative_intensity": 0, "raman_active": true, "kinetic_energy": "C 71%, Si 29%", "motion": "stretches Si–C"}, {"frequency_cm-1": 969, "symmetry": "A1 (∥ c)", "relative_intensity": 0, "raman_active": true, "kinetic_energy": "C 70%, Si 30%", "motion": "stretches Si–C"}, {"frequency_cm-1": 969, "symmetry": "A1 (∥ c)", "relative_intensity": 0, "raman_active": true, "kinetic_energy": "C 70%, Si 30%", "motion": "stretches Si–C"}]}, "measured": ["Measured on SiC (cubic, F-43m): zone-centre LO phonon 972 cm⁻¹.", "Measured on SiC (zincblende, F-43m): zone-centre LO phonon 962 cm⁻¹ (298 K)."], "structure": {"cell": {"a": 3.078, "c": 128.457}, "sites": [["Si", "3a", 0, 0, 0], ["Si", "3a", 0, 0, 0.0392], ["Si", "3a", 0, 0, 0.0784], ["Si", "3a", 0, 0, 0.1177], ["Si", "3a", 0, 0, 0.1569], ["Si", "3a", 0, 0, 0.1961], ["Si", "3a", 0, 0, 0.2353], ["Si", "3a", 0, 0, 0.2745], ["Si", "3a", 0, 0, 0.3138], ["Si", "3a", 0, 0, 0.3922], ["Si", "3a", 0, 0, 0.4706], ["Si", "3a", 0, 0, 0.549], ["Si", "3a", 0, 0, 0.6275], ["Si", "3a", 0, 0, 0.6863], ["Si", "3a", 0, 0, 0.7647], ["Si", "3a", 0, 0, 0.8432], ["Si", "3a", 0, 0, 0.9216], ["C", "3a", 0, 0, 0.0147], ["C", "3a", 0, 0, 0.0539], ["C", "3a", 0, 0, 0.0931], ["C", "3a", 0, 0, 0.1324], ["C", "3a", 0, 0, 0.1716], ["C", "3a", 0, 0, 0.2108], ["C", "3a", 0, 0, 0.25], ["C", "3a", 0, 0, 0.2892], ["C", "3a", 0, 0, 0.3285], ["C", "3a", 0, 0, 0.4069], ["C", "3a", 0, 0, 0.4854], ["C", "3a", 0, 0, 0.5638], ["C", "3a", 0, 0, 0.6422], ["C", "3a", 0, 0, 0.701], ["C", "3a", 0, 0, 0.7795], ["C", "3a", 0, 0, 0.8579], ["C", "3a", 0, 0, 0.9363]], "relaxed_in": "r²SCAN", "starting_structure": "a measured one from the Crystallography Open Database"}, "ground_state": {"method": "r²SCAN", "program": "our DFT code", "energy_above_hull_meV_per_atom": 0, "magnetic_order": "none"}, "notes_on_the_results": {"notes": ["The Born charges, as means over directions and each element's atoms, are 2.73 for Si and −2.73 for C.", "The remaining notes are on the crystal's structure and ground state.", "Another structure of this formula is level with the crystal within the error of its estimate. The estimate rests on a stored DFT result in VASP's r²SCAN, shifted by a fit to the scale of our DFT code's r²SCAN. Only the shift depends on a structure that a learned potential relaxed."]}, "run_times": {"this_property": ["Our DFT code, r²SCAN DFPT Γ-point phonons, permittivity and Born charges with their ground state (34 atoms, 64 k-points, further k-points of its own for the field's response): 3.0 min on 16 vCPUs (AMD EPYC)."]}}